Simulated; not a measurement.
{"formula": "La4NS3Cl3", "space_group": "P6_3mc", "property": "large polarons", "method": {"name": "r²SCAN, by Fröhlich's model and Feynman's solution of it, from the band masses, the Born charges and the vibrations at Γ", "program": "dft", "known_error": "In our tests on six simple semiconductors and halides, the electrons' coupling lay within 20% of the value that follows from measurements in five (listed by Devreese, arXiv:cond-mat/0004497) and was half of it in CuCl (whose measured phonon we took from memory), and holes, edges of d or f bands and compounds of Pb, Bi or Po weren't tested."}, "notes": ["Masses are in electron masses, at the polar phonons' energy from each band edge, and α is the Fröhlich coupling. The model leaves out short-range forces, which can trap a carrier whatever its α.", "Here k is in the reciprocal vectors of the cell that is given.", "The remaining notes are on the crystal's structure and ground state.", "The gap in r²SCAN is typically 20 to 30% too narrow, by our tests."], "structure": {"cell": {"a": 9.456, "c": 7.032}, "sites": [["La", "2b", "1/3", "2/3", 0], ["La", "6c", 0.2011, 0.7989, 0.4583], ["N", "2b", "1/3", "2/3", 0.3443], ["S", "6c", 0.4685, 0.5315, 0.7392], ["Cl", "6c", 0.1312, 0.8688, 0.0673]], "relaxed_in": "r²SCAN", "starting_structure": "a calculated one from the Materials Project"}, "values": {"electron_frohlich_coupling": 4.93, "electron_polaron_binding_meV": 201, "electron_polaron_mass_m_e": null, "hole_frohlich_coupling": 3.3, "hole_polaron_binding_meV": 131, "hole_polaron_mass_m_e": 3.1, "mean_longitudinal_polar_phonon_meV": 38}, "ground_state": {"method": "r²SCAN", "program": "dft", "energy_above_hull_meV_per_atom": 0, "magnetic_order": "none"}, "notes_on_the_results": {"notes": ["ε∞ is 5.17 and ε₀ is 16.3, and 1/ε∞ − 1/ε₀, as a mean over directions, is 0.132. The longitudinal polar modes that screen most lie between 31 and 62 meV.", "Electrons, at Γ: the conductivity mass is 3.8, and α uses ⟨√m⟩² = 3.8, over 2 bands. Summed over the polar modes, α is 4.93, and with a mean phonon of 38 meV the length √(ħ/2mω) is 5.2 Å. The polaron is bound by 201 meV, and its mass is 21. With the band's anisotropy, the coupling adds to the polaron's mass, to first order, as α = 6.63 would in a round band. The bands' mixing, which is left out, would make the polaron heavier. By direction and band, the masses run from about 1.5 to 21 or more, so one mass stands for them only roughly. The polaron's mass counts as no value, since at so strong a coupling it rises steeply with any error in α, and the carrier may trap itself. Another valley at H, 0.09 eV further from the gap, is left out.", "Holes, at a point near k = (0.08, 0.03, 0): the conductivity mass is 1.1, and α uses ⟨√m⟩² = 1.7. Summed over the polar modes, α is 3.30, and with a mean phonon of 38 meV the length √(ħ/2mω) is 7.7 Å. The polaron is bound by 131 meV, and its mass is 3.1. With the band's anisotropy, the coupling adds to the polaron's mass, to first order, as α = 4.70 would in a round band. By direction and band, the masses run from about 0.45 to 4.2 or more, so one mass stands for them only roughly. Another valley at H, 0.14 eV further from the gap, is left out.", "Each band within 0.12 eV of an edge is calculated out to 0.4 Å⁻¹ from it, and interpolated smoothly between the calculated directions. The conductivity mass is from the carriers' mean squared speed in those bands, by Boltzmann's weights. Their kT is set to two fifths of the phonons' energy, so that a parabolic band's current would be carried at that energy.", "For the coupling and the range of masses, a band is taken as a parabola in each direction, which understates α and the polaron's mass where it flattens further out. Where it doesn't reach the phonons' energy, the parabola is fitted where it comes nearest to that, and is rough. In the coupling, a split-off band counts by its Boltzmann factor at 300 K, or is left out if it's over 0.04 eV away and flat in some direction. A polaron's mass is the conductivity mass times the factor that Feynman's whole solution gives for the ellipsoid that best fits its band."]}, "run_times": {"this_property": ["r²SCAN DFPT Γ-point phonons, permittivity and Born charges with their ground state (22 atoms, 36 k-points, further k-points of its own for the field's response): 93 s on 16 vCPUs (AMD EPYC).", "r²SCAN single point with band energies, 5 runs (22 atoms, 36 k-points): from 15 s (bands at 15 k-points) to 68 s (bands at 197 k-points) on 16 vCPUs (AMD EPYC), summing to 2.5 min.", "r²SCAN single point with band energies, 3 runs (22 atoms, 36 k-points, bands at 1 k-point): 21 to 29 s each on 4 vCPUs (AMD EPYC), summing to 75 s.", "r²SCAN single point with band energies (22 atoms, 36 k-points, bands at 197 k-points): 5.0 min on 4 vCPUs (Intel Xeon).", "Together these used 90 vCPU-minutes."]}}